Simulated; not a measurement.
{"defect": "interstitial H", "place": "0.8 Å into the amorphous HfO₂ from interface 1, amorphous HfO₂ under amorphous SiO₂", "stack": "amorphous HfO₂ on amorphous SiO₂", "series": ["interstitial H in a stack of amorphous HfO₂ on amorphous SiO₂, by its depth at interface 1, amorphous HfO₂ under amorphous SiO₂"], "model": "The clean cell has 225 atoms and is 11.0 × 11.0 Å in the plane. It repeats 12 Å of amorphous HfO₂ and 12 Å of amorphous SiO₂, with no vacuum. The periodic stack has 12 Å of amorphous HfO₂ and 12 Å of amorphous SiO₂, with two abrupt interfaces and no hydrogen. Both glasses were melted and quenched together, with walls to keep their cations from mixing, on the learned potential NEP89, and then annealed on the learned potential PET-MAD, while a restraint kept the layers from polarising along the normal. This one was chosen from 12 that r²SCAN relaxed, by their energies, gaps, built-in fields and odd coordinations. r²SCAN aged it by keeping whichever of 441 local disturbances lowered it, and relaxed its atoms and its period at a fixed area. It is one model of many possible local structures.", "method": "Plane-wave PAW DFT in our DFT code, with waves that fade out about a cutoff of 510 eV and end at 561, the one k-point (¼, ¼, ¼) and 0.01 eV of Gaussian smearing. The meta-GGA r²SCAN and the screened hybrid HSE06 each relaxed all the atoms, at a fixed lattice. The learned potential PET-MAD, which knows no charge, relaxed 74 starts near this site and proposed 31 forms. Rough neutral single points, and then the relaxed states' orbitals, suggested which charges could be stable with the Fermi level between about -0.8 and 6.6 eV on HSE06's scale below. No charge past ±4 was tried, nor past ±2 in a cell that differs from the clean one only by an O atom or an added H. r²SCAN relaxed the likeliest forms, and some that were built by rule, with the charge +1, 0 or −1. In each charge that it held, it also relaxed any new form among the lowest two that another learned potential found from those forms and 32 or more distortions. That search had two rounds, whose starts and forms are counted together, repeats included. The second had more and other distortions, and handed up to twice as many forms to r²SCAN. HSE06 relaxed the lowest of them and further starts, with the charge +1, 0 or −1. Each charge's lowest state was then solved again, in every functional, with a free spin and a search for lower electronic states. A charge counts only if it stays at the defect. Its periodic images are removed by this study's own solution of Komsa and Pasquarello's model, with a Gaussian charge and a fitted dipole between layers of calculated permittivity, lined up at the far atoms. As a check, HSE06 relaxed each state again in a cell of twice the area, without that search. A layer's band edges are calculated apart, in the same functional on a k-mesh, and lined up by the potential at its inner atoms. They are the bulk material's, and lack a thin layer's confinement, though a monolayer's are those of the lone sheet. A crystal's have r²SCAN's shift from spin–orbit coupling, which nothing else has, and a glass's lie in the tails of its bands. No energy has vibrations or temperature.", "known_errors": "Against 10 measured levels of dangling bonds at Si and SiC under SiO₂, HSE06 was 0.58 eV off on average (28% of the gap). That failed our check, as it did no better between like cases than predicting no change. On Si its +1/0 levels were on average 0.31 eV too low (28%), and its 0/−1 levels 0.13 eV too high (12%). On SiC those of a C adatom over a second-layer C, which may not be the measured centre, were 2.01 eV too high (62%). Against 46 measured levels of main-group defects in bulk crystals, placed in the middle of such stacks' channels, HSE06 gave a value for 43, and was 0.13 eV off on average (7% of the gap). That missed our marks, but beat predicting no change between like cases. Against 24 measured levels of transition metals placed likewise, HSE06 was 0.18 eV off on average (13% of the gap). That passed our check. Against 9 measured levels in insulators, which are less surely assigned, HSE06 gave a value for 7, and was 0.54 eV off on average (8% of the insulator's calculated gap), mostly too low. That missed our marks, but beat predicting no change between like cases. Against 36 measured valence offsets at insulators, HSE06 was 0.73 eV off on average (36% of their size), mostly too low. That missed our marks, but beat predicting no change between like cases. HSE06's isotropic hyperfine couplings were a median of 22% from 9 measured ones. That missed our marks, but beat predicting no change between like cases. This stack's HSE06 barrier for holes from amorphous HfO₂ into amorphous SiO₂, as a mean over its interfaces, is 0.37 eV (36%) under the median of 2 laboratories' measurements. A 4×4 k-mesh moved r²SCAN's formation energies of seven defects by up to 0.03 eV (about 1%) in a stack on Si that is 12 Å wide, and a Si vacancy's by 0.18 eV (about 5%) in one of 11 Å. The search for forms had one round unless the method says two, and it can miss a lower one, above all in a glass. After one round, a harder search put some charge over 0.1 eV lower in r²SCAN in 18 of 70 random defects, by 0.55 eV on average (19% of those formation energies) and up to 1.3. After two, a third round did so in 8 of 50 others, by 0.47 eV on average (23% of those formation energies) and up to 1.0. A state with fewer than two unpaired electrons had our DFT code's light search for lower electronic states, and its standard one lowered none of 180 such states. In 139 defects, VASP's r²SCAN levels on the same structures differed by 0.02 eV on average (0.8% of the first layer's HSE06 gap).", "notes": ["In HSE06's charge 0 the H is no atom or hydride, but still a proton on an anion, and each electron beyond charge +1 lies on the stack's own atoms beside it.", "In the cell of twice the area, the stack rearranged far from the defect in charge −1, so that gives no check."], "conventions": "Edges, levels and orbitals count from each functional's own valence edge of amorphous HfO₂, where that layer comes nearest to the defect. A formation energy has the Fermi level there, and exchanges atoms with H₂ molecules. Atoms keep their numbers in the clean stack. The near atoms' places count from the defect's centre, with z across the layers. Each is at its periodic image nearest that, so a bond may cross the cell's edge. An IAO charge is an atom's charge in our DFT code's intrinsic atomic orbitals. A distortion includes any shift of whole layers against each other, which so small a cell can exaggerate.", "band_edges_eV": {"HSE06": {"amorphous HfO₂": {"valence": 0.0, "conduction": 5.55}, "amorphous SiO₂": {"valence": -0.82, "conduction": 6.65}}, "HISS": {"amorphous HfO₂": {"valence": 0.0, "conduction": 6.36}, "amorphous SiO₂": {"valence": -0.93, "conduction": 7.61}}, "TASK": {"amorphous HfO₂": {"valence": 0.0, "conduction": 5.32}, "amorphous SiO₂": {"valence": -0.84, "conduction": 7.66}}, "r²SCAN": {"amorphous HfO₂": {"valence": 0.0, "conduction": 4.44}, "amorphous SiO₂": {"valence": -0.74, "conduction": 5.62}}}, "lowest held charges as the Fermi level rises through the gap of amorphous HfO₂": {"HSE06": ["+1", "−1"], "HISS": ["+1", "−1"], "TASK": ["+1", "−1"], "r²SCAN": ["+1", "−1"]}, "charge_transition_levels": [{"charges": "+1/0", "eV": {"HSE06": 4.87, "HISS": 5.5, "TASK": 4.91, "r²SCAN": 4.07}, "against amorphous HfO₂": {"in the gap": ["HSE06", "HISS", "TASK", "r²SCAN"]}, "in_HSE06": {"both_charges_can_be_the_lowest": false, "mass_weighted_distortion_angstrom_root_u": 22.5, "note": "The two charges differ in their bonds, so the distortion and any relaxation energy include that rebonding, which may have a barrier.", "from the edges of amorphous HfO₂, eV": {"over_valence": 4.87, "under_conduction": 0.68}, "from the edges of amorphous SiO₂, eV": {"over_valence": 5.69, "under_conduction": 1.78}, "at the fixed atoms of charge 0": {"vertical_level_eV": 3.46, "relaxation_energy_eV": 1.41}, "eV in a cell of twice the area": 4.7}}, {"charges": "+1/−1", "eV": {"HSE06": 3.65, "HISS": 4.25, "TASK": 3.21, "r²SCAN": 2.81}, "against amorphous HfO₂": {"in the gap": ["HSE06", "HISS", "TASK", "r²SCAN"]}, "in_HSE06": {"both_charges_can_be_the_lowest": true, "note": "The two charges differ in their bonds, so the distortion and any relaxation energy include that rebonding, which may have a barrier.", "from the edges of amorphous HfO₂, eV": {"over_valence": 3.65, "under_conduction": 1.9}, "from the edges of amorphous SiO₂, eV": {"over_valence": 4.48, "under_conduction": 3.0}}}, {"charges": "0/−1", "eV": {"HSE06": 2.43, "HISS": 3.01, "TASK": 1.51, "r²SCAN": 1.55}, "against amorphous HfO₂": {"in the gap": ["HSE06", "HISS", "TASK", "r²SCAN"]}, "in_HSE06": {"both_charges_can_be_the_lowest": false, "note": "The two charges differ in their bonds, so the distortion and any relaxation energy include that rebonding, which may have a barrier.", "from the edges of amorphous HfO₂, eV": {"over_valence": 2.43, "under_conduction": 3.12}, "from the edges of amorphous SiO₂, eV": {"over_valence": 3.26, "under_conduction": 4.22}, "at the fixed atoms of charge −1": {"vertical_level_eV": 0.06, "relaxation_energy_eV": 2.38}}}], "U = E(q+1) + E(q−1) − 2E(q), in eV, by q": {"0": {"HSE06": -2.44, "HISS": -2.49, "TASK": -3.4, "r²SCAN": -2.52}}, "charge_states": [{"charge": "+1", "formation_energy_eV": {"HSE06": -2.98, "HISS": -3.56, "r²SCAN": -2.16}, "in_HSE06": {"net_spin_moment_mu_B": 0, "atoms": [{"atom": "H226", "bonds_angstrom": {"O91": 0.963}, "iao_charge": 0.41}, {"atom": "Hf9", "bonds_angstrom": {"O160": 2.009, "O184": 2.034, "O56": 2.052, "O113": 2.134, "O163": 2.151, "O100": 2.691}, "iao_charge": 1.61, "iao_charge_in_the_clean_stack": 1.58}, {"atom": "O204", "bonds_angstrom": {"Hf12": 2.058, "Hf13": 2.067, "Hf11": 2.158}, "bond_angles_degrees": [91.1, 130.1, 135.2], "iao_charge": -0.77, "iao_charge_in_the_clean_stack": -0.78}, {"atom": "Hf11", "bonds_angstrom": {"O181": 2.0, "O84": 2.026, "O194": 2.134, "O163": 2.153, "O204": 2.158, "O65": 2.185}, "iao_charge": 1.59, "iao_charge_in_the_clean_stack": 1.6}, {"atom": "O69", "bonds_angstrom": {"Hf20": 2.026, "Hf8": 2.137, "Hf34": 2.162}, "bond_angles_degrees": [98.2, 113.5, 118.2], "iao_charge": -0.78, "iao_charge_in_the_clean_stack": -0.83}, {"atom": "Hf20", "bonds_angstrom": {"O69": 2.026, "O109": 2.042, "O195": 2.075, "O106": 2.084, "O222": 2.111, "O91": 2.507}, "iao_charge": 1.56, "iao_charge_in_the_clean_stack": 1.57}, {"atom": "O50", "bonds_angstrom": {"Hf40": 1.983, "Hf34": 2.056, "Hf14": 2.279}, "bond_angles_degrees": [91.8, 110.0, 150.2], "iao_charge": -0.76, "iao_charge_in_the_clean_stack": -0.78}, {"atom": "Hf28", "bonds_angstrom": {"O75": 2.013, "O115": 2.023, "O216": 2.028, "O183": 2.046, "O92": 2.124, "O212": 2.335}, "iao_charge": 1.59, "iao_charge_in_the_clean_stack": 1.59}], "new_bonds_angstrom": {"Hf9–O100": 2.69, "Hf14–O50": 2.28, "Hf39–O105": 2.31, "O91–H226": 0.96}, "broken_bonds_angstrom": {"Hf9–O204": 3.0, "Hf11–O69": 3.29, "Hf20–O50": 3.04, "Hf28–O89": 3.18}, "largest_move_of_a_host_atom_angstrom": {"within 5 Å": 0.63, "beyond": 0.46}, "included_correction_for_periodic_images_eV": 0.02, "near_atoms_angstrom": {"O177": [0.43, -1.19, -0.6], "O71": [-0.62, 1.64, 0.37], "H226": [-2.55, 0.08, -0.12], "O91": [-2.42, -0.3, -1.0], "Hf25": [1.36, -0.31, -2.28], "Hf10": [-1.3, -2.2, -0.96], "O198": [2.38, 1.19, -0.96], "Hf19": [0.87, 2.64, -0.57], "O100": [0.29, 1.62, -2.44], "Hf36": [1.81, -2.28, 0.45], "Si131": [-1.15, 2.07, 1.81], "O88": [0.16, -0.75, 2.89], "O207": [2.52, -0.56, 1.57], "O179": [-1.43, -2.61, 0.92], "O220": [-0.76, -0.74, -2.96], "Hf8": [-1.71, 1.11, -2.58], "O61": [-1.83, 0.85, 2.61], "Hf40": [4.07, 0.14, 0.04], "O195": [-3.27, -2.68, -1.55], "Hf14": [3.29, 2.4, -2.51], "O69": [-3.76, 0.7, -3.0], "O163": [-1.53, 1.72, -4.5], "Hf20": [-4.37, -1.12, -2.34], "O50": [4.89, 1.21, -1.42], "O56": [0.67, 0.32, -5.38], "O222": [-5.39, -1.18, -0.49], "Hf9": [0.46, 2.33, -5.02], "Hf34": [-4.62, 2.46, -2.09], "O160": [2.13, 3.13, -4.23], "O106": [-3.57, -2.09, -4.0], "O109": [4.93, -1.2, -3.48], "O194": [-1.87, -0.54, -6.16], "Hf11": [-2.9, 1.33, -6.11], "O184": [-0.12, 4.0, -6.02], "O113": [1.46, 2.13, -6.9], "O181": [-3.29, 3.29, -6.1], "O204": [-1.21, 1.66, -7.42], "O84": [-4.9, 1.35, -5.83], "Hf12": [-1.62, -0.08, -8.45], "Hf13": [-0.07, 3.29, -7.96], "O65": [-3.56, 0.43, -7.99], "O92": [1.77, 4.09, -8.49], "O183": [-0.3, -4.82, -9.47], "O212": [-0.41, 3.69, -10.04], "Hf28": [1.34, 5.22, -10.24], "O115": [3.08, -4.75, -10.11], "O216": [2.35, 3.63, -10.99], "O75": [0.98, -5.04, -12.07]}}, "change of HSE06's formation energy in a cell of twice the area, eV": 0.1, "higher_forms_without_the_electronic_search": {"HSE06": [{"eV_higher": 0.11, "net_spin_moment_mu_B": 0, "new_bonds_angstrom": {"Hf10–O210": 2.39, "O177–H226": 0.99}}], "r²SCAN": [{"eV_higher": 0.13, "net_spin_moment_mu_B": 0, "new_bonds_angstrom": {"Hf10–O210": 2.4, "O177–H226": 0.99}}, {"eV_higher": 0.26, "net_spin_moment_mu_B": 0, "new_bonds_angstrom": {"O71–H226": 0.98}}, {"eV_higher": 0.38, "net_spin_moment_mu_B": 0, "new_bonds_angstrom": {"Hf36–O88": 2.39, "Hf36–O179": 2.16, "O71–H226": 1.01}, "broken_bonds_angstrom": {"Hf36–O114": 3.29, "Hf36–O162": 3.31}}]}}, {"charge": "0", "formation_energy_eV": {"HSE06": 1.89, "HISS": 1.93, "r²SCAN": 1.91}, "in_HSE06": {"net_spin_moment_mu_B": 1, "atoms": [{"atom": "H226", "bonds_angstrom": {"O177": 0.995}, "iao_charge": 0.38}, {"atom": "Hf10", "bonds_angstrom": {"O91": 2.062, "O215": 2.111, "O195": 2.115, "O179": 2.226, "O177": 2.279, "O220": 2.298}, "iao_charge": 1.39, "iao_charge_in_the_clean_stack": 1.6}, {"atom": "Hf33", "bonds_angstrom": {"O107": 2.093, "O219": 2.121, "O215": 2.137, "O189": 2.16, "O106": 2.197, "O77": 2.202, "O195": 2.28}, "iao_charge": 1.42, "iao_charge_in_the_clean_stack": 1.56}, {"atom": "Hf36", "bonds_angstrom": {"O210": 1.913, "O44": 1.942, "O179": 2.119, "O207": 2.145, "O177": 2.224, "O88": 2.432}, "iao_charge": 1.6, "iao_charge_in_the_clean_stack": 1.56}, {"atom": "O114", "bonds_angstrom": {"Hf25": 2.053, "Hf3": 2.104, "Hf40": 2.111}, "bond_angles_degrees": [97.8, 111.9, 135.6], "iao_charge": -0.77, "iao_charge_in_the_clean_stack": -0.81}, {"atom": "O162", "bonds_angstrom": {"Si154": 1.603, "Hf24": 1.979}, "bond_angles_degrees": [138.8], "iao_charge": -0.86, "iao_charge_in_the_clean_stack": -0.85}], "new_bonds_angstrom": {"Hf36–O88": 2.43, "Hf36–O179": 2.12, "O177–H226": 1.0}, "broken_bonds_angstrom": {"Hf36–O114": 3.41, "Hf36–O162": 3.32}, "largest_move_of_a_host_atom_angstrom": {"within 5 Å": 1.15, "beyond": 0.28}, "hirshfeld_spins": {"Hf10": 0.45, "Hf33": 0.25}, "hyperfine_couplings_MHz": [{"atom": "Hf10", "isotope": "Hf-177", "isotropic": 69.1, "principal_values": [51.7, 60.2, 95.5]}, {"atom": "Hf33", "isotope": "Hf-177", "isotropic": 1.7, "principal_values": [-9.2, -5.4, 19.5]}, {"atom": "O106", "isotope": "O-17", "isotropic": -7.8, "principal_values": [-14.3, -4.6, -4.3]}, {"atom": "O195", "isotope": "O-17", "isotropic": -1.7, "principal_values": [-12.3, 2.8, 4.5]}], "localised_orbitals": [{"eV": 3.9, "spin": "up", "filling": 1.0, "share_on_the_near_atoms": 0.48, "largest_shares": {"Hf10": 0.39, "Hf33": 0.2, "O195": 0.07, "O215": 0.06}}], "included_correction_for_periodic_images_eV": -0.01, "near_atoms_angstrom": {"H226": [0.0, 0.0, 0.0], "O177": [0.3, -0.83, -0.45], "O71": [-0.35, 1.56, 0.47], "Hf36": [0.88, -2.38, 1.05], "O100": [0.36, 1.56, -2.23], "Hf25": [1.5, -0.26, -2.31], "Hf10": [-1.46, -2.04, -1.24], "O91": [-2.57, -0.31, -1.34], "Si131": [-0.99, 2.05, 1.85], "O207": [2.32, -0.88, 1.6], "Hf19": [1.03, 2.74, -0.62], "O88": [0.15, -0.96, 2.89], "O179": [-1.21, -2.67, 0.88], "O220": [-0.61, -0.76, -2.94], "O198": [2.68, 1.36, -1.04], "Hf8": [-1.63, 1.08, -2.58], "O61": [-1.67, 0.85, 2.69], "O114": [3.02, -1.26, -1.36], "O210": [1.17, -3.58, -0.41], "Hf40": [4.18, 0.02, -0.15], "O215": [-1.02, -4.02, -1.84], "O44": [1.85, -3.42, 2.37], "O195": [-3.45, -2.75, -1.42], "Hf3": [3.42, -2.68, -2.87], "O162": [4.12, -3.09, 0.95], "O219": [-1.02, -3.12, -4.33], "Si154": [3.45, -3.6, 2.31], "O106": [-3.58, -2.05, -3.94], "Hf33": [-2.65, -3.91, -3.22], "Hf24": [-5.18, -3.31, -0.04], "O77": [-3.34, 5.49, -1.88], "O189": [-2.12, -5.31, -4.78], "O107": [-4.55, -4.4, -3.94]}}, "change of HSE06's formation energy in a cell of twice the area, eV": -0.07, "higher_forms_without_the_electronic_search": {"HSE06": [{"eV_higher": 0.13, "net_spin_moment_mu_B": 1, "new_bonds_angstrom": {"Hf9–O100": 2.6, "Hf14–O50": 2.25, "Hf39–O105": 2.33, "O91–H226": 0.96}, "broken_bonds_angstrom": {"Hf9–O204": 3.06, "Hf11–O69": 3.29, "Hf20–O50": 3.1, "Hf28–O89": 3.16, "Hf35–O43": 2.94}}], "r²SCAN": [{"eV_higher": 0.11, "net_spin_moment_mu_B": 1, "new_bonds_angstrom": {"Hf9–O100": 2.57, "Hf14–O50": 2.26, "Hf39–O105": 2.35, "O91–H226": 0.97}, "broken_bonds_angstrom": {"Hf9–O204": 3.06, "Hf11–O69": 3.27, "Hf20–O50": 3.08, "Hf28–O89": 3.13, "Hf35–O43": 2.95}}, {"eV_higher": 0.37, "net_spin_moment_mu_B": 1}, {"eV_higher": 0.41, "net_spin_moment_mu_B": 1, "new_bonds_angstrom": {"Hf36–H226": 2.11}}]}}, {"charge": "−1", "formation_energy_eV": {"HSE06": 4.33, "HISS": 4.94, "r²SCAN": 3.46}, "in_HSE06": {"net_spin_moment_mu_B": 0, "atoms": [{"atom": "H226", "bonds_angstrom": {"Hf36": 1.929, "Hf10": 2.01}, "bond_angles_degrees": [112.2], "iao_charge": -0.27}, {"atom": "Hf10", "bonds_angstrom": {"O179": 1.933, "H226": 2.01, "O177": 2.069, "O215": 2.12, "O91": 2.175, "O195": 2.227}, "iao_charge": 1.52, "iao_charge_in_the_clean_stack": 1.6}, {"atom": "O220", "bonds_angstrom": {"Hf17": 1.963, "Hf8": 2.064, "Hf25": 2.129}, "bond_angles_degrees": [103.8, 109.2, 131.8], "iao_charge": -0.75, "iao_charge_in_the_clean_stack": -0.79}, {"atom": "Hf35", "bonds_angstrom": {"O79": 1.943, "O108": 1.954, "O171": 1.986, "O160": 2.043, "O224": 2.163}, "iao_charge": 1.5, "iao_charge_in_the_clean_stack": 1.5}, {"atom": "O43", "bonds_angstrom": {"Hf19": 2.06, "Hf14": 2.12, "Hf1": 2.195}, "bond_angles_degrees": [96.6, 104.5, 154.6], "iao_charge": -0.8, "iao_charge_in_the_clean_stack": -0.81}], "new_bonds_angstrom": {"Hf3–O210": 2.25, "Hf10–H226": 2.01, "Hf36–H226": 1.93}, "broken_bonds_angstrom": {"Hf10–O220": 3.15, "Hf35–O43": 2.94}, "largest_move_of_a_host_atom_angstrom": {"within 5 Å": 1.02, "beyond": 0.35}, "localised_orbitals": [{"eV": 0.59, "spin": "both", "filling": 1.0, "share_on_the_near_atoms": 0.87, "largest_shares": {"H226": 0.39, "O179": 0.15, "O177": 0.06}}], "included_correction_for_periodic_images_eV": 0.01, "near_atoms_angstrom": {"O177": [0.33, -1.17, -0.63], "O71": [-0.46, 1.72, 0.51], "Hf25": [1.38, -0.32, -2.26], "O100": [0.36, 1.56, -2.14], "Hf10": [-1.41, -2.28, -0.64], "O91": [-2.42, -0.47, -1.29], "O88": [0.12, -0.81, 2.8], "Hf36": [1.7, -2.37, 0.36], "Hf19": [0.97, 2.73, -0.53], "O207": [2.48, -0.69, 1.49], "Si131": [-1.04, 2.15, 1.93], "Hf8": [-1.63, 1.03, -2.45], "O198": [2.67, 1.36, -0.95], "O220": [-0.54, -0.58, -3.14], "O179": [-2.02, -2.34, 1.2], "H226": [0.01, -3.3, 0.36], "O61": [-1.75, 0.97, 2.76], "O215": [-0.96, -3.96, -1.85], "O195": [-3.44, -2.84, -1.36], "O43": [2.0, 3.96, -1.82], "Hf14": [3.24, 2.46, -2.65], "Hf17": [-0.33, -1.34, -4.94], "Hf1": [0.82, -5.19, -1.87], "O160": [2.01, 3.02, -4.33], "O79": [2.61, -4.76, -3.05], "O224": [0.45, 5.33, -3.77], "Hf35": [2.45, 5.0, -4.53], "O171": [4.38, 4.68, -4.21], "O108": [1.83, -4.78, -5.93]}}, "higher_forms_without_the_electronic_search": {"r²SCAN": [{"eV_higher": 0.04, "net_spin_moment_mu_B": 0, "new_bonds_angstrom": {"Hf6–O79": 2.7, "Hf10–O72": 2.33, "Hf10–H226": 1.8, "Hf23–O215": 2.07, "Hf24–O77": 2.68, "Hf36–O179": 2.13}, "broken_bonds_angstrom": {"Hf10–O215": 3.92, "Hf10–O220": 3.33, "Hf35–O43": 3.0, "Hf36–O162": 3.28}}, {"eV_higher": 0.08, "net_spin_moment_mu_B": 0, "new_bonds_angstrom": {"Hf14–O50": 2.14, "Hf20–H226": 1.93, "Hf34–H226": 1.91}, "broken_bonds_angstrom": {"Hf10–O220": 2.96, "Hf20–O50": 3.1}}, {"eV_higher": 0.19, "net_spin_moment_mu_B": 0, "new_bonds_angstrom": {"Hf8–H226": 2.05, "Hf9–O100": 2.04, "Hf14–O50": 2.27, "Hf19–H226": 2.05, "Hf25–H226": 2.11, "Hf39–O105": 2.43}, "broken_bonds_angstrom": {"Hf9–O204": 3.15, "Hf10–O220": 3.06, "Hf11–O69": 3.32, "Hf20–O50": 3.14, "Hf28–O89": 3.04, "Hf35–O43": 3.04}}, {"eV_higher": 0.36, "net_spin_moment_mu_B": 0, "new_bonds_angstrom": {"Hf3–O210": 2.29, "Hf6–O79": 2.67, "Hf10–O71": 2.24, "Hf10–O88": 2.46, "Hf10–H226": 1.97, "Hf14–O50": 2.25, "Hf23–O215": 2.07, "Hf36–H226": 1.93}, "broken_bonds_angstrom": {"Hf3–O109": 3.07, "Hf10–O195": 3.73, "Hf10–O215": 4.82, "Hf10–O220": 3.67, "Hf11–O69": 3.19, "Hf20–O50": 3.05, "Hf31–O85": 2.87, "Hf35–O43": 3.22}}, {"eV_higher": 1.01, "net_spin_moment_mu_B": 0, "new_bonds_angstrom": {"Hf8–O71": 2.3, "Hf9–O100": 2.78, "Si131–H226": 1.51}}, {"eV_higher": 2.98, "net_spin_moment_mu_B": 0, "new_bonds_angstrom": {"Hf35–O120": 2.78, "Hf36–O88": 2.43, "Hf36–O179": 2.11, "O177–H226": 1.0}, "broken_bonds_angstrom": {"Hf36–O114": 3.42, "Hf36–O162": 3.32}}]}}], "agreement_of_the_functionals": {"formation_energies_of_one_sign": "3 of 3"}, "run_times": ["r²SCAN relaxation in our DFT code (225 atoms): 109 s on 16 vCPUs (AMD EPYC).", "search of the defect's forms with the learned potential PET-MAD, 2 runs (226 atoms): 226 to 332 s each on 16 vCPUs (AMD EPYC, Intel Xeon).", "r²SCAN single point with a search for lower states in our DFT code (225 atoms): 203 s on 16 vCPUs (AMD EPYC).", "r²SCAN rough single points on the proposed forms in our DFT code, 8 runs (226 atoms): 99 to 370 s each on 16 vCPUs (AMD EPYC, AMD EPYC 9755, Intel Xeon, Intel Xeon 6975P-C).", "r²SCAN relaxation in our DFT code, 31 runs (225 to 226 atoms): 12 to 49 s each on one H100.", "relaxations with a learned potential, and not DFT, 6 runs (226 atoms): 8 to 28 s each on one shared H100.", "r²SCAN single point with a search for lower states in our DFT code, 4 runs (226 atoms): 15 to 18 s each on one H100.", "HSE06 relaxation in our DFT code (225 atoms): 633 s on 16 vCPUs (AMD EPYC).", "HSE06 single point with a search for lower states in our DFT code (225 atoms): 48 s on one H200.", "HSE06 relaxation in our DFT code, 10 runs (226 to 451 atoms): 20 to 136 s each on one H100.", "HSE06 single point with a search for lower states in our DFT code, 5 runs (226 atoms): 47 to 112 s each on one H100.", "HISS single point with a search for lower states in our DFT code, 3 runs (226 atoms): 64 to 70 s each on one H100.", "HISS single point with a search for lower states in our DFT code (225 atoms): 75 s on one H200.", "TASK single point with a search for lower states in our DFT code, 3 runs (226 atoms): 15 to 17 s each on one H100.", "TASK single point with a search for lower states in our DFT code (225 atoms): 191 s on 16 vCPUs (AMD EPYC)."]}